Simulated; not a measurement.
{"formula": "SrSi", "space_group": "Cmcm", "property": "optical response and colour of a metal", "method": {"name": "r²SCAN", "program": "dft", "known_error": "In our tests on 21 metals, its reflectance near 633 nm missed the measured one by 4 percentage points in the median, but by 19 to 28 in copper, TiN and AuAl₂, and in an earlier test by 38 in VN."}, "notes": ["The spectrum is that of independent particles, without local fields or spin–orbit coupling. The free electrons' damping isn't calculated, but taken as 0.1 eV. The transitions between bands are smeared by 0.1 eV, and their lifetimes, which would smooth peaks and dips, are left out.", "A reflectance is a flat surface's at normal incidence, and the colour is that of its mirror reflection in daylight. They and ε are means over polarisations. The film is free-standing and has that mean ε, and the sunlight is AM1.5G. The sphere is far smaller than the wavelength, and a value for a range is a mean over photon energy. The dip is the lowest clear local minimum from 390 to 750 nm, and its place is only rough.", "The lowest plasmon is taken as the first energy at which ε₁ rises through zero with an ε₂ under 2, or under 5 if that zero is sharp. The strongest peak of energy loss can lie far higher. Over 8 eV ε₁ often grazes zero, so the plasmon can be many eV wide, and another zero could have counted. Its energy hasn't been tested against measurement."], "structure": {"cell": {"a": 4.825, "b": 11.32, "c": 4.054}, "sites": [["Sr", "4c", 0, 0.1385, 0.25], ["Si", "4c", 0, 0.4363, 0.25]], "relaxed_in": "r²SCAN", "starting_structure": "a measured one from the Crystallography Open Database"}, "values": {"unscreened_plasma_energy_of_free_electrons_eV": 2.28, "least_unscreened_plasma_energy_over_polarisations_eV": 1.44, "polarisation_of_plasmon_and_onset": "along c", "lowest_plasmon_eV": 12.08, "interband_onset_eV": null, "reflectance_percent": {"450 nm": 37, "550 nm": 41, "633 nm": 35, "650 nm": 34}, "permittivity_at_633_nm": {"ε1": 13, "ε2": 7.7}, "dip_in_reflectance": {"wavelength_nm": 460, "reflectance_percent": 37}, "interband_ε2": {"0.5 eV": 9.5, "0.75 eV": 9.6, "1 eV": 13, "1.25 eV": 7.3, "1.5 eV": 5.5, "2 eV": 8.3, "3 eV": 12, "5 eV": 6.3}, "colour_CIELAB": {"L*": 69, "a*": -6, "b*": 2, "C*": 6}, "sunlight_absorbed_by_an_opaque_piece_percent": 63, "daylight_through_a_10_nm_film_percent": 33, "width_of_hyperbolic_range_eV": 0.0, "absorption_of_a_small_sphere_in_water_um2_per_um3": {"400 to 700 nm": 10, "700 to 1350 nm": 6.8}, "mean_interband_ε2_from_800_to_2500_nm": 9.1}, "ground_state": {"method": "r²SCAN", "program": "dft", "energy_above_hull_meV_per_atom": 0, "magnetic_order": "none"}, "notes_on_the_results": {"notes": ["The free electrons' plasma energy is 2.28 eV (2.1 along a, 1.4 along b and 3.0 along c). The plasmon is given for light polarised along c, where the crystal conducts best. That polarisation's ε₁ first rises through zero at 0.70 eV, but with an ε₂ of 13 that is too damped to count as a plasmon. The lowest zero that is sharp, or has little loss, is the plasmon at 12.08 eV.", "Up to 8 eV, the mean ε₂ of the transitions between bands has local peaks of 13 at 1.0 eV, 14 at 2.3 eV and 14 at 3.3 eV. For light polarised along c, the ε₂ of the transitions between bands is already over 1 at 0.3 eV, the lowest energy that is looked at, so no onset is given. A clear window, in which it stays under 1 just above the plasmon, is looked for only where the plasmon lies under 5 eV.", "At 633 nm, by axis, ε is 6.9 + 3.7i along a, 14 + 6.1i along b and 17 + 13i along c. Depending on the polarisation, it reflects 24% along a, 36% along b and 44% along c, a contrast of 20 points.", "Between 0.5 and 5 eV, a small sphere of it in water absorbs with its most prominent peak at 1.44 eV, where its cross-section for each volume is 9.3 μm² per μm³ and ε is 0.84 + 5.8i for the polarisation that absorbs most. By 5 eV that cross-section has risen further, to 82. The sphere's plasmon needs ε₁ near −3.5 and a small ε₂.", "From 3.27 eV to 4.65 eV, ε₁ is negative for one polarisation and positive for another, and that is the widest of several such stretches. But to count as hyperbolic it has to be larger in size than ε₂ in both, and no such range is 0.05 eV wide. Within that stretch it comes nearest at 3.57 eV, where ε is 3.8 + 11i along a, 1.7 + 12i along b and −4.1 + 12i along c."]}, "run_times": {"this_property": ["r²SCAN single point with independent-particle optics (4 atoms, 576 k-points, 41 empty bands): 5.9 min on 4 vCPUs (Intel Xeon)."]}}